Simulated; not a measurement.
{"formula": "Y6Ag2C", "space_group": "P2_1/c", "property": "electric field gradients and quadrupole couplings", "method": {"name": "r²SCAN", "program": "dft", "known_error": "In our tests on 74 crystals, 83 quadrupole couplings of various elements lay typically 10% from the measured ones, and within 25% four times in five, though small ones can be far off."}, "notes": ["The gradients are for atoms at rest. Vzz is the tensor's principal value of largest size. A site's number counts its element's sites in the structure's order."], "caution": "Some of these results are doubtful; see the notes after them.", "values": {"sites": {"Y1": {"Vzz_1e21_V_per_m2": -8.94, "asymmetry": 0.5}, "Y2": {"Vzz_1e21_V_per_m2": -9.63, "asymmetry": 0.51}, "Y3": {"Vzz_1e21_V_per_m2": -8.8, "asymmetry": 0.4}, "Ag": {"Vzz_1e21_V_per_m2": -2.73, "asymmetry": 0.69, "Vzz_axis": "at 70° to its shortest bond (to Y)"}, "C": {"Vzz_1e21_V_per_m2": 0.19, "asymmetry": 0.59}}}, "structure": {"cell": {"a": 6.826, "b": 7.032, "c": 11.818, "beta": 124.86}, "sites": [["Y", "4e", 0.1441, 0.0144, 0.2424], ["Y", "4e", 0.2565, 0.7241, 0.0508], ["Y", "4e", 0.3286, 0.2108, 0.0506], ["Ag", "4e", 0.2699, 0.047, 0.7497], ["C", "2a", 0, 0, 0]], "relaxed_in": "r²SCAN", "starting_structure": "a calculated one from the Alexandria database"}, "ground_state": {"method": "r²SCAN", "program": "dft", "energy_above_hull_meV_per_atom": 1, "magnetic_order": "none"}, "notes_on_the_results": {"notes": ["By Löwdin's projections, Ag's d orbitals hold 9.70 electrons, and dxy + dx²−y² − (dxz + dyz)/2 − dz² is +0.01, with z along the axis of Vzz. These counts move charge from anions to cations, so they compare only between sites with like neighbours, and to about 0.03 electron. A positive imbalance makes Vzz more positive, but uneven p orbitals, which aren't counted, often outweigh it.", "At Y1, Y2, Y3 and C, a coarser mesh of k-points may change the gradient by up to a quarter, or by 0.04 × 10²¹ V/m² where it is small."]}, "run_times": {"this_property": ["r²SCAN single point with electric field gradients, 2 runs (18 atoms): 19 s (200 k-points) and 50 s (420 k-points) on 16 vCPUs (Intel Xeon).", "r²SCAN single point (18 atoms, 200 k-points): 57 s on 16 vCPUs (Intel Xeon).", "Together these used 34 vCPU-minutes."]}}